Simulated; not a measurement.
{"formula": "CsSrYBr6", "space_group": "P-31c", "property": "effective masses", "method": {"name": "r²SCAN+rVV10 without spin–orbit coupling or phonons, as the bare bands' conductivity masses, averaged over each edge's carriers at 300 K", "program": "The DFT code and BoltzTraP2 26.3.1"}, "notes": ["A carrier's mass is the harmonic mean over directions.", "The distance to the next band is the least at one k-point, among the states within 0.1 eV of the edge.", "Coordinates of k are in the reciprocal axes of the conventional cell.", "The remaining notes are on the crystal's structure and ground state.", "The gap of a halide in r²SCAN+rVV10 is typically 25 to 35% too narrow, by our tests."], "caution": "Some of these results are doubtful; see the notes after them.", "values": {"electron_mass_mₑ": 9.7, "electron_masses_by_direction_mₑ": {"in the ab plane": 8.2, "along c": 15}, "electron_density_of_states_mass_mₑ": 14, "effective_density_of_conduction_states_at_300_K_per_cm3": 1.3e+21, "conduction_bottom_at": "near k = (0.27, 0.27, 0.33)", "distance_to_the_next_conduction_band_eV": 0.0, "hole_mass_mₑ": 9.2, "hole_masses_by_direction_mₑ": {"in the ab plane": 13, "along c": 5.7}, "hole_density_of_states_mass_mₑ": 15, "effective_density_of_valence_states_at_300_K_per_cm3": 1.5e+21, "valence_top_at": "near k = (0.33, 0, 0)", "distance_to_the_next_valence_band_eV": 0.0}, "structure": {"cell": {"a": 7.69, "c": 14.588}, "sites": [["Cs", "2b", 0, 0, 0], ["Sr", "2c", "1/3", "2/3", 0.25], ["Y", "2d", "2/3", "1/3", 0.25], ["Br", "12i", 0.0227, 0.3943, 0.6361]], "relaxed_in": "r²SCAN+rVV10", "starting_structure": "a calculated one from the Alexandria database"}, "ground_state": {"method": "r²SCAN+rVV10", "program": "dft", "energy_above_hull_meV_per_atom": 51, "magnetic_order": "none"}, "notes_on_the_results": {"notes": ["With spin–orbit coupling the valence top is at Γ, so the holes' masses may differ from these."], "on_the_method": {"known_error": "We have no test on bands as narrow as its electrons' and holes', whose masses depend strongly on the functional, and whose real carriers often hop as small polarons."}}, "run_times": {"this_property": ["r²SCAN+rVV10 single point with band energies, 5 runs (18 atoms, 18 k-points): from 9 s (bands at 12 k-points) to 65 s (bands at 320 k-points) on 16 vCPUs (Intel Xeon), summing to 2.7 min.", "r²SCAN+rVV10 single point with band energies (18 atoms, 18 k-points, bands at 1 k-point): 14 s on 4 vCPUs (Intel Xeon).", "BoltzTraP2, band interpolation and Boltzmann transport (18 atoms, 22 bands, 323 irreducible k-points): 6 s on 4 vCPUs (AMD EPYC).", "Together these used 45 vCPU-minutes."]}}